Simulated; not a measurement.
{"formula": "Ba4MgSi2N6", "space_group": "Fddd", "property": "point defect", "of": {"defect": "Li on Mg's site"}, "method": {"name": "HSE06 supercell at one k-point, with the atoms held where r²SCAN left them after a search in PBEsol, and corrected for its size", "program": "VASP 6.6.1, with our DFT code for the band gap and the permittivities, and pydefect 0.10.1 for the correction", "known_error": "Only two deep acceptors' levels were checked, which were 0.06 and 0.13 eV deeper than measured."}, "notes": ["Charges from +3 to −1 were calculated, in a supercell of 78 atoms whose images lie 11.4 Å apart. There, at one mean-value k-point, away from Γ, VASP relaxed 14 defect structures with PBEsol, and then, with r²SCAN, the best at each charge that the defect held. A relaxation stops, often at its first step in the second functional, once it is predicted to gain under 4 meV more in the first or 8 meV in the second, and that gain is counted. One that runs out of steps may have up to 50 meV left. The size correction (after Kumagai and Oba) uses a static permittivity of 19 to 26 by axis.", "This Li has no valence electron left to give once the defect's charge is −1, so at +1 the further holes are on the host's atoms. Only the nearest neighbours are listed, so longer bonds may be left out.", "The remaining notes are on the crystal's structure and ground state.", "The gap in r²SCAN is typically 20 to 30% too narrow, by our tests."], "caution": "Some of these results are doubtful; see the notes after them.", "structure": {"origin_choice": 2, "cell": {"a": 7.89, "b": 11.363, "c": 20.414}, "sites": [["Ba", "16g", 0.125, 0.125, 0.2938], ["Ba", "16g", 0.125, 0.125, 0.4749], ["Mg", "8a", 0.125, 0.125, 0.125], ["Si", "16e", 0.4671, 0.125, 0.125], ["N", "16f", 0.125, 0.5099, 0.125], ["N", "32h", 0.0855, 0.3705, 0.4431]], "relaxed_in": "r²SCAN", "starting_structure": "a calculated one from the Materials Project"}, "values": {"host_band_gap_eV": 2.56, "stable_charges": null, "transition_levels": [{"charges": "+1/-1", "above_valence_band_eV": null, "below_conduction_band_eV": null}]}, "ground_state": {"method": "r²SCAN", "program": "our DFT code", "energy_above_hull_meV_per_atom": 0, "magnetic_order": "none"}, "notes_on_the_results": {"notes": ["VASP then ran HSE06 on two of the defect's structures and on the perfect cell, with the atoms held. Those are the states that were stable in r²SCAN or might become so, and the hybrid hasn't tested any other charge. The valence-band top is the perfect cell's highest level, moved by r²SCAN's step from its k-point to the true top, and the gap of 2.6 eV is HSE06's by our DFT code.", "As the Fermi level rises through the gap, the defect's charge seems to go from +1 to −1. (+1/−1) isn't settled: at a charge of 0, the search for a trapped hole found only one that has at most a quarter of its orbital on any one atom, and whose depth this method can't give. Such a carrier can still be a small polaron that one atom shares with its neighbours. By r²SCAN or r²SCAN+rVV10, with the self-interaction taken out, most that we examined had over two thirds of their orbital on seven atoms. Whatever that state's energy, the charges +1 and −1 cross 0.23 eV above the valence-band top and 2.33 eV below the conduction-band bottom, so the acceptor level is at least that deep. The charge of +1 may not be stable at all, since the state at a charge of 0 may lie lower.", "Counting from the valence-band top, the study from r²SCAN's energies, in the same gap, has (+1/−1) unsettled at 0.26 eV. Not all of that study's levels are settled.", "At a charge of −1, it has 4 N at 2.25 Å and 2 Si at 2.71 Å, where Mg had 4 N at 2.17 Å and 2 Si at 2.70 Å. At a charge of +1, it has 4 N at 2.01 to 2.05 Å, where Mg had 4 N at 2.17 Å, and lies 0.3 Å off the site.", "HSE06 often makes so wide a gap too narrow, by a few tenths of an eV or, in the widest, by over 2 eV, so levels may lie further from one edge or both than is given, and one just inside the true gap may be missed."]}, "run_times": {"this_property": ["Our DFT code, r²SCAN single point (26 atoms, 24 k-points): 19 s on 4 vCPUs (AMD EPYC).", "Our DFT code, HSE06 single point with band energies (26 atoms, 24 k-points, bands at 3 k-points): 3.1 min on 16 vCPUs (AMD EPYC).", "Our DFT code, r²SCAN single point with band energies (26 atoms, 63 k-points, bands at 4 k-points): 8 s on 16 vCPUs (AMD EPYC).", "Our DFT code, r²SCAN DFPT Γ-point phonons, permittivity and Born charges with their ground state (26 atoms, 45 k-points, further k-points of its own for the field's response): 74 s on 16 vCPUs (AMD EPYC).", "pydefect, finite-size charge corrections, 19 runs: 2 to 6 s each on 4 vCPUs (AMD EPYC), summing to 54 s.", "Its runs, timed or not, include those on the perfect crystal, and the semilocal search for the defect's structures."]}}